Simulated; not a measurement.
{"formula": "ZnPtF6", "space_group": "R-3", "property": "Seebeck coefficient against doping and temperature", "of": {"carriers": "electrons"}, "method": {"name": "Boltzmann equation at a constant relaxation time, on HSE06's bands with spin–orbit coupling, as our own script fitted them to its levels and r²SCAN's", "program": "The DFT code and BoltzTraP2 26.3.1"}, "notes": ["BoltzTraP2 interpolated the bands from 157 k-points that symmetry leaves distinct, and misses further points near the edges by about 1 meV.", "Each mass is that of one parabolic band with as many electrons and the same conductivity or Seebeck coefficient.", "The values without an axis are for grains of all orientations side by side.", "While one sign of carrier conducts, the coefficient depends on how the relaxation time changes with energy, and not on its length. The second set of values has scattering in proportion to the density of states, which in doped crystals missed measurements by more, nearly always falling short, and sometimes had the wrong sign.", "Doping only moves the Fermi level in the static crystal's bands, which is crude at 10²¹ per cm³. Phonon drag and polarons are left out, and whether the crystal can be so doped or so heated isn't calculated.", "The remaining notes are on the crystal's structure and ground state.", "In our tests on compounds of Rh, Ir, Pd, Pt or Au with oxygen or a halogen, the gap in r²SCAN was typically 30 to 50% narrower than HSE06's, which may itself be too wide.", "With spin–orbit coupling a gap in r²SCAN is usually too narrow, so it needn't be nearer the real one than the gap without."], "caution": "Some of these results are doubtful; see the notes after them.", "structure": {"cell": {"a": 4.97, "c": 13.79}, "sites": [["Zn", "3a", 0, 0, 0], ["Pt", "3b", 0, 0, 0.5], ["F", "18f", 0.0084, 0.3555, 0.2489]], "relaxed_in": "r²SCAN", "starting_structure": "a measured one from the Crystallography Open Database"}, "values": {"net_doping_per_cm3": [1e+18, 1e+19, 1e+20, 1e+21], "seebeck_coefficient_microvolt_per_K": {"300 K": [-701, -502, -306, -128], "600 K": [-780, -582, -384, -191], "900 K": [-819, -620, -422, -226]}, "seebeck_coefficient_with_scattering_by_density_of_states_microvolt_per_K": {"300 K": [-649, -451, -257, -87], "600 K": [-732, -534, -336, -147], "900 K": [-778, -580, -382, -188]}, "seebeck_coefficient_by_axis_microvolt_per_K": {"a": {"300 K": [-703, -504, -308, -130], "600 K": [-782, -584, -386, -193], "900 K": [-819, -621, -422, -225]}, "c": {"300 K": [-699, -500, -304, -126], "600 K": [-778, -580, -382, -189], "900 K": [-818, -620, -422, -226]}}, "conductivity_over_relaxation_time_1e18_per_ohm_m_s": {"300 K": [0.012, 0.12, 1.2, 11], "600 K": [0.01, 0.1, 1.0, 9.7], "900 K": [0.0086, 0.086, 0.85, 8.1]}, "conductivity_over_relaxation_time_by_axis_1e18_per_ohm_m_s": {"a": {"300 K": [0.0092, 0.092, 0.92, 8.8], "600 K": [0.008, 0.08, 0.8, 7.6], "900 K": [0.0067, 0.067, 0.67, 6.3]}, "c": {"300 K": [0.018, 0.18, 1.8, 16], "600 K": [0.015, 0.15, 1.5, 14], "900 K": [0.012, 0.12, 1.2, 12]}}, "fermi_level_above_the_conduction_band_bottom_eV": {"300 K": [-0.15, -0.09, -0.02, 0.06], "600 K": [-0.35, -0.23, -0.11, 0.02], "900 K": [-0.58, -0.4, -0.22, -0.03]}, "conductivity_mass_in_electron_masses": {"300 K": [2.3, 2.3, 2.4, 2.5], "600 K": [2.7, 2.7, 2.8, 2.9], "900 K": [3.3, 3.3, 3.3, 3.5]}, "seebeck_mass_in_electron_masses": {"300 K": [5.0, 5.0, 5.0, 4.9], "600 K": [4.6, 4.6, 4.6, 4.4], "900 K": [4.1, 4.1, 4.1, 4.0]}, "highest_power_factor_over_relaxation_time_1e10_W_per_m_K2_s": {"300 K": 19, "600 K": 35, "900 K": 41}, "doping_at_that_power_factor_per_cm3": {"300 K": 7e+20, "600 K": 1e+21, "900 K": 1e+21}, "seebeck_coefficient_at_that_power_factor_microvolt_per_K": {"300 K": -149, "600 K": -191, "900 K": -226}, "gap_of_these_bands_eV": 4.28}, "ground_state": {"method": "r²SCAN", "program": "dft", "energy_above_hull_meV_per_atom": 0, "magnetic_order": "none"}, "notes_on_the_results": {"notes": ["The bands are r²SCAN's, corrected by a fit to HSE06's own levels at 52 k-points. Near the edges the fit misses a point that is left out of it by about 1 meV, on average.", "The bands have a gap of 4.28 eV, against a gap of 2.60 eV in r²SCAN with spin–orbit coupling.", "Within 0.3 eV of their bottom, the conduction bands have minima at the zone-boundary point k = (0, 0.5, 1) (3 valleys). Here k is in the reciprocal axes of the conventional cell. Valleys with a barrier of under 15 meV between them count as one.", "The highest power factor is sought among the dopings of 10¹⁷ to 10²¹ per cm³ that give the coefficient the carriers' own sign, and leave the Fermi level within 0.5 eV of the gap. At 600 and 900 K it is still rising at one of those limits."], "on_the_method": {"known_error": "In our only tests with gaps over 1 eV in r²SCAN, on three oxides and TiCoSb, whose gaps reach 2.2 eV, it fell short of all 14 measured coefficients, typically by a third."}}, "run_times": {"this_property": ["r²SCAN+SOC single point with band energies, 2 runs (8 atoms, 98 k-points): 8 s (bands at 115 k-points) and 11 s (bands at 74 k-points) on 16 vCPUs (AMD EPYC).", "r²SCAN+SOC single point with band energies, 2 runs (8 atoms, 98 k-points): 9 s (bands at 4 k-points) and 12 s (bands at 14 k-points) on 4 vCPUs (AMD EPYC).", "Gaussian-process model of a hybrid's correction to the bands, 3 runs: 1 s each on 4 vCPUs (Intel Xeon), summing to 3 s.", "HSE06+SOC single point with band energies, 2 runs (8 atoms, 4×4×4 k-mesh, light settings): 54 s (bands at 17 k-points) and 56 s (bands at 21 k-points) on 16 vCPUs (AMD EPYC).", "BoltzTraP2, band interpolation and Boltzmann transport (8 atoms, 5 bands, 157 irreducible k-points): 5 s on 4 vCPUs (Intel Xeon).", "BoltzTraP2, band interpolation and search for valleys (8 atoms, 5 bands, 157 irreducible k-points): 2 s on 4 vCPUs (Intel Xeon).", "Together these used 36 vCPU-minutes."]}}